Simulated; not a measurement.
{"formula": "Ba2Bi2O2Te3", "space_group": "C2/m", "property": "band gap", "method": {"name": "HSE06, without phonons or spin–orbit coupling, but for the values that name the coupling", "program": "dft", "known_error": "In our tests on 56 compounds of Tl, Pb or Bi, HSE06 without spin–orbit coupling missed the measured gap by 0.5 eV on average, and was usually too wide."}, "notes": ["HSE06's band edges were sought on its k-mesh, at points where the ground state's bands lie at or near their edges, and where its own levels pointed to a narrower gap. So a place that symmetry doesn't fix is usually taken from those bands, and is only rough.", "The change that spin–orbit coupling makes to the gap is from HSE06 made self-consistent with it.", "The gap with the coupling is the one to compare with measurement.", "In our tests on 16 gaps under 4 eV, HSE06 with the coupling was 0.2 eV narrower than measured on average, and it can be 1 eV narrower in an ionic crystal.", "Coordinates of k are in the reciprocal axes of the conventional cell."], "structure": {"cell": {"a": 14.518, "b": 4.378, "c": 9.961, "beta": 121.57}, "sites": [["Ba", "4i", 0.1124, 0, 0.4072], ["Bi", "4i", 0.3136, 0, 0.8603], ["O", "4i", 0.3126, 0, 0.648], ["Te", "2a", 0, 0, 0], ["Te", "4i", 0.3637, 0, 0.2655]], "relaxed_in": "r²SCAN+rVV10", "starting_structure": "a calculated one, made by putting other elements into a structure from the Materials Project or the Crystallography Open Database and relaxing it with the learned potential PET-OMat"}, "values": {"band_gap_eV": 1.7, "gap_type": "indirect", "valence_top_at": "near k = (0.04, 0.23, 0.46)", "conduction_bottom_at": "zone-boundary point k = (1, 0, 0)", "least_direct_gap_eV": 1.75, "least_direct_gap_at": "zone-boundary point k = (1, 0, 0)", "band_gap_with_spin_orbit_eV": 0.99, "gap_type_with_spin_orbit": "direct, or nearly so", "least_direct_gap_with_spin_orbit_eV": 0.99}, "ground_state": {"method": "r²SCAN+rVV10", "program": "dft", "energy_above_hull_meV_per_atom": 0, "band_gap_eV": 1.5, "band_gap_with_spin_orbit_eV": 0.83, "magnetic_order": "none"}, "run_times": {"this_property": ["HSE06 single point with band energies, 2 runs (9 atoms): 13 s (24 k-points, bands at 1 k-point) and 28 s (54 k-points, bands at 5 k-points) on 16 vCPUs (AMD EPYC).", "HSE06+SOC single point with band energies (9 atoms, 24 k-points, bands at 1 k-point): 1.9 min on 16 vCPUs (AMD EPYC).", "Together these used 41 vCPU-minutes."]}}